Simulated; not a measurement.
{"formula": "MnCrO4", "space_group": "C2/m", "property": "effective masses", "method": {"name": "r²SCAN+U without spin–orbit coupling or phonons, as the bare bands' conductivity masses, averaged over each edge's carriers at 300 K", "program": "The DFT code and BoltzTraP2 26.3.1"}, "notes": ["A carrier's mass is the harmonic mean over directions.", "The distance to the next band is the least at one k-point, among the states within 0.1 eV of the edge.", "The moments are held in their order, which a real crystal may have lost at 300 K. Another order, even of nearly the same energy, can halve or double a heavy mass.", "Values are capped at 50 mₑ. A heavier mass is only rough, and the interpolation's noise can make it far too light.", "These masses can depend strongly on the U, and with the same U two codes differed by a quarter in one of our tests. Real carriers in such a crystal may hop as small polarons, which are left out.", "The remaining notes are on the crystal's structure and ground state.", "In our tests on oxides of divalent Mn or Ni, the gap in r²SCAN with a U was mostly too narrow, by up to 1.8 eV.", "r²SCAN+U can choose the wrong magnetic order, or give one to a crystal that really has none."], "caution": "Some of these results are doubtful; see the notes after them.", "values": {"electron_mass_mₑ": 4.3, "electron_masses_by_direction_mₑ": {"along b": 2.6, "at 7° from the normal to the bc plane": 4.9, "at 7° from c": 8.8}, "electron_density_of_states_mass_mₑ": 3.9, "effective_density_of_conduction_states_at_300_K_per_cm3": 1.9e+20, "distance_to_the_next_conduction_band_of_its_spin_eV": 0.02, "hole_mass_mₑ": 3.6, "hole_masses_by_direction_mₑ": {"at 25° from [101]": 2.1, "along b": 2.7, "at 2° from [10−1]": "over 50"}, "hole_density_of_states_mass_mₑ": 4.6, "effective_density_of_valence_states_at_300_K_per_cm3": 2.5e+20, "distance_to_the_next_valence_band_of_its_spin_eV": 0.07}, "structure": {"cell": {"a": 10.07, "b": 9.298, "c": 6.844, "beta": 103.63}, "sites": [["Mn", "4g", 0, 0.1857, 0], ["Mn", "4i", 0.2084, 0, 0.3697], ["Cr", "4h", 0, 0.255, 0.5], ["Cr", "4i", 0.274, 0, 0.911], ["O", "4i", 0.1439, 0, 0.0372], ["O", "4i", 0.2106, 0, 0.6698], ["O", "8j", 0.0447, 0.1561, 0.3193], ["O", "8j", 0.1313, 0.352, 0.6039], ["O", "8j", 0.1381, 0.3545, 0.0249]], "relaxed_in": "r²SCAN+U (U = 1.7 eV on Mn and 1 eV on Cr)", "starting_structure": "a calculated one from the Materials Project"}, "ground_state": {"method": "r²SCAN+U", "program": "dft", "energy_above_hull_meV_per_atom": 85, "magnetic_order": "antiferromagnetic"}, "notes_on_the_results": {"notes": ["Holes: 2.13 mₑ at 25° from [101], 2.71 along b and 600 at 2° from [10−1], with a harmonic mean of 3.57. Their density-of-states mass, with all bands and valleys, is 4.65 mₑ. At the edge's own wavevector, the next band of its spin lies 0.14 eV lower. Among the states within 0.1 eV of the edge, that vertical distance falls to about 0.07 eV.", "The magnetic cell is twice as large as the crystal's primitive cell. That folds the bands, so the next band can be the same one, brought from another wavevector.", "The remaining notes are on the crystal's structure and ground state.", "Another structure of this formula, one built by analogy with a form of MnMoO₄, in space group P2/c, lies 39 meV per atom below the crystal.", "Another structure of this formula, a measured one (COD 4336422) in space group Cmcm, lies 17 meV per atom below the crystal."], "on_the_method": {"known_error": "We have no test on magnets or on bands as narrow as its electrons' and holes', whose masses depend strongly on the functional and the U, and whose real carriers often hop as small polarons."}}, "run_times": {"this_property": ["r²SCAN+U single point with band energies, 7 runs (48 atoms, 72 k-points, spin-polarised): from 29 s (bands at 5 k-points) to 7.1 min (bands at 160 k-points) on 16 vCPUs, summing to 16 min.", "BoltzTraP2, band interpolation and Boltzmann transport (48 atoms, 32 bands, 219 irreducible k-points): 6 s on 4 vCPUs (AMD EPYC).", "Together these used 4.4 vCPU-hours."]}}